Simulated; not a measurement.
{"formula": "ZnRe2O8·4H2O", "space_group": "P-1", "property": "orbital make-up of the electronic states", "method": {"name": "r²SCAN+rVV10, with Löwdin's projections of the states", "program": "our DFT code", "known_error": "In our tests on 61 crystals, our DFT code and VASP agreed within 0.05 eV on a centre and 1 point on a share nine times in ten, but another choice of orbitals often changes a share by 10 to 60% of itself, and typically moves a centre by 0.1 eV, or by 0.3 for an early metal's d and 0.7 for a metal's p."}, "notes": ["Our DFT code projects the states on free atoms' orbitals, made orthogonal by Löwdin's method, and our own script averages over energy, so counts and shares are approximate.", "A shell's centre is the mean energy of the middle 80% of its filled states, over all its element's atoms, and its marks are the means around their 10% and 90% points. Its count includes its share of the bonds, so a formally empty shell has one too.", "What a shell has below the lowest energy that is counted, as in the 2s bands of N, O and F, is left out, so its count can be short.", "In our tests against measurement (in arXiv:1505.05245 and arXiv:2007.11150), r²SCAN put the d states of Zn and Cd 1.6 to 3.2 eV too high.", "Energies are from the valence-band top, and states are counted down to −12 eV, or −17 for Zn 3d. A shell may have gaps between its marks, so its centre is a mean and needn't be a level. Weight in a distant band can pull a mark far out, and the centre too.", "The shares of the highest filled and the lowest empty state are means over any states that are degenerate with them. Those within 0.3 eV can differ, since a flatter band nearby can outweigh that state.", "The rest of the states lies in shells that aren't named, such as most elements' outer s, or in no orbital, as between the atoms. Most metals' empty p shells aren't projected on, so their neighbours' counts and shares take in part of that weight.", "These states are calculated without spin–orbit coupling, which would split Re 5d.", "The remaining notes are on the crystal's structure and ground state.", "In a crystal of molecules, the gap in r²SCAN+rVV10 was typically 35 to 45% narrower than by G₀W₀ in our tests."], "structure": {"cell": {"a": 6.815, "b": 6.341, "c": 6.921, "alpha": 65.8, "beta": 70.1, "gamma": 72.33}, "sites": [["Zn", "1a", 0, 0, 0], ["Re", "2i", 0.4296, 0.672, 0.7091], ["O", "2i", 0.0202, 0.3358, 0.7807], ["O", "2i", 0.1268, 0.0814, 0.1846], ["O", "2i", 0.3044, 0.8993, 0.813], ["O", "2i", 0.3, 0.3236, 0.3861], ["O", "2i", 0.3296, 0.718, 0.4946], ["O", "2i", 0.3841, 0.4077, 0.9119], ["H", "2i", 0.1015, 0.5434, 0.2613], ["H", "2i", 0.1268, 0.3329, 0.6446], ["H", "2i", 0.1992, 0.9561, 0.2916], ["H", "2i", 0.2222, 0.1926, 0.0933]], "relaxed_in": "r²SCAN+rVV10", "starting_structure": "a guess, made by putting other elements into another crystal's structure, and relaxing or resizing it with learned potentials"}, "values": {"filled_shells": {"Zn 3d": {"electrons_per_atom": 9.9, "centre_eV": -3.19, "lower_mark_eV": -4.9, "upper_mark_eV": -1.0}, "Re 5d": {"electrons_per_atom": 3.9, "centre_eV": -4.46, "lower_mark_eV": -5.3, "upper_mark_eV": -3.6}, "O 2p": {"electrons_per_atom": 4.8, "centre_eV": -2.61, "lower_mark_eV": -6.0, "upper_mark_eV": -0.6}, "H 1s": {"electrons_per_atom": 0.3, "centre_eV": -6.61, "lower_mark_eV": -7.1, "upper_mark_eV": -3.9}}, "shares_within_0.3_eV_of_the_valence_band_top_percent": {"O 2p": 73, "Zn 3d": 24, "the rest": 2}, "shares_within_0.3_eV_of_the_conduction_band_bottom_percent": {"Re 5d": 49, "O 2p": 45, "H 1s": 1, "the rest": 5}, "shares_of_the_highest_filled_state_percent": {"O 2p": 74, "Zn 3d": 23, "the rest": 2}, "shares_of_the_lowest_empty_state_percent": {"Re 5d": 49, "O 2p": 42, "H 1s": 3, "the rest": 6}}, "ground_state": {"method": "r²SCAN+rVV10", "program": "our DFT code", "energy_above_hull_meV_per_atom": 0, "magnetic_order": "none"}, "run_times": {"this_property": ["Our DFT code, r²SCAN+rVV10 single point with density of states (23 atoms, 80 k-points, 810-point k-mesh for the density of states): 80 s on 16 vCPUs (Intel Xeon)."]}}